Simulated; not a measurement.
{"series": "A molecule parts over two of the surface's atoms (the etchant: HCl; the surface: amorphous Al₂O₃ with 7.2 OH per nm²; the atoms to which its halves are drawn: Al and OH)", "what_changes": "the proton's relay", "about": "These values are gathered from the members' own records, and the series may have further members that aren't given here. A pair of members is compared in the methods that have both. The methods disagree on it if two put it in opposite orders, each by more than any stated margin, and it's otherwise too close to tell if one is within that margin. Signs are counted likewise. A percentage is null where the mean size is within the margin. Agreement between methods doesn't show that they're right.", "quantities": [{"quantity": "the adsorption energy, in eV", "methods_and_checks": ["Plane-wave PAW DFT on slabs in the DFT code, with no zero-point terms. A learned potential proposed the structures, r²SCAN+rVV10 converged them, and any other method is a single point on those. This sort of step hasn't been checked against measurements. Where 17 saddles from the same search were set against experiments, mostly for small molecules on silicon and metals, r²SCAN+rVV10's energy from the gas was off by 0.38 eV on average (70% of their mean size), and too low in 16. RPBE has no dispersion term, so can put a state that dispersion binds, as it does a large adsorbed molecule, far too high. The methods' agreement is therefore also counted without it."], "members": [{"member": "H₂O", "note": "Its own record lists a doubt. Its path starts with one bond already parted, for which no saddle was located.", "HSE06-D3(BJ)": -1.41, "rev-vdW-DF2": -1.39, "RPBE": -0.7, "ωB97M-V": -1.27}, {"member": "none", "note": "Its own record lists a doubt. Its path starts with one bond already parted, for which no saddle was located.", "r²SCAN+rVV10": -0.54, "HSE06-D3(BJ)": -0.55, "rev-vdW-DF2": -0.44, "RPBE": -0.1, "ωB97M-V": -0.44}]}, {"quantity": "the reaction energy, in eV", "methods_and_checks": ["Plane-wave PAW DFT on slabs in the DFT code, with no zero-point terms. A learned potential proposed the structures, r²SCAN+rVV10 converged them, and any other method is a single point on those. This sort of step hasn't been checked against measurements. Where 17 saddles from the same search were set against experiments, mostly for small molecules on silicon and metals, r²SCAN+rVV10's energy from the gas was off by 0.38 eV on average (70% of their mean size), and too low in 16. RPBE has no dispersion term, so can put a state that dispersion binds, as it does a large adsorbed molecule, far too high. The methods' agreement is therefore also counted without it. A relay comes back unchanged, so it can't change this energy. Any differences here only show which forms of the surface and the product each case's search found."], "members": [{"member": "H₂O", "note": "Its own record lists a doubt.", "r²SCAN+rVV10": -0.45, "HSE06-D3(BJ)": -0.54, "rev-vdW-DF2": -0.41, "RPBE": -0.41, "ωB97M-V": -0.45}, {"member": "none", "note": "Its own record lists a doubt.", "r²SCAN+rVV10": -0.45, "HSE06-D3(BJ)": -0.54, "rev-vdW-DF2": -0.41, "RPBE": -0.41, "ωB97M-V": -0.45}], "agreement": {"margin": 0.03, "all methods but RPBE": {"on_each_member's_sign": {"agree": 2, "disagree": 0}, "on_each_pair's_order": {"agree": 0, "disagree": 0, "too_close_to_tell": 1}}, "all methods": {"on_each_member's_sign": {"agree": 2, "disagree": 0}, "on_each_pair's_order": {"agree": 0, "disagree": 0, "too_close_to_tell": 1}}, "HSE06-D3(BJ) against r²SCAN+rVV10": {"on_each_member's_sign": {"agree": 2, "disagree": 0}, "on_each_pair's_order": {"agree": 0, "disagree": 0, "too_close_to_tell": 1}, "mean_difference": -0.09, "mean_absolute_difference_as_percent_of_the_mean_size": 20.0, "mean_absolute_difference_in_changes_between_members_as_percent_of_their_mean_size": null}, "rev-vdW-DF2 against r²SCAN+rVV10": {"on_each_member's_sign": {"agree": 2, "disagree": 0}, "on_each_pair's_order": {"agree": 0, "disagree": 0, "too_close_to_tell": 1}, "mean_difference": 0.04, "mean_absolute_difference_as_percent_of_the_mean_size": 8.9, "mean_absolute_difference_in_changes_between_members_as_percent_of_their_mean_size": null}, "ωB97M-V against r²SCAN+rVV10": {"on_each_member's_sign": {"agree": 2, "disagree": 0}, "on_each_pair's_order": {"agree": 0, "disagree": 0, "too_close_to_tell": 1}, "mean_difference": 0.0, "mean_absolute_difference_as_percent_of_the_mean_size": 0.0, "mean_absolute_difference_in_changes_between_members_as_percent_of_their_mean_size": null}, "RPBE against r²SCAN+rVV10": {"on_each_member's_sign": {"agree": 2, "disagree": 0}, "on_each_pair's_order": {"agree": 0, "disagree": 0, "too_close_to_tell": 1}, "mean_difference": 0.04, "mean_absolute_difference_as_percent_of_the_mean_size": 8.9, "mean_absolute_difference_in_changes_between_members_as_percent_of_their_mean_size": null}}}]}